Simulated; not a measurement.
{"formula": "MnNiRhSn", "space_group": "F-43m", "property": "plasma frequency and Fermi velocity", "method": {"name": "r²SCAN", "program": "The DFT code and BoltzTraP2 26.3.1", "known_error": "In our tests on 28 metals, its plasma frequencies missed the measured ones by 13% in the median and were mostly too high, most of all in the magnets Fe and FeSn, at 1.7 and 2.6 times the measured."}, "notes": ["BoltzTraP2 interpolated the bands from 120 irreducible k-points. The sums over the Fermi surface are at 300 K, without spin–orbit coupling. The plasma frequency is Drude's, unscreened. All electrons are taken to have one mean free path λ, which isn't calculated. Correlations that make electrons heavier are left out.", "These are the figures of the magnetic order that is given, and can change much with that order.", "The remaining notes are on the crystal's structure and ground state.", "r²SCAN can give a metal moments that are too large, or that the real one lacks, and can choose the wrong order."], "structure": {"cell": {"a": 6.165}, "sites": [["Mn", "4a", 0, 0, 0], ["Ni", "4c", 0.25, 0.25, 0.25], ["Rh", "4d", 0.75, 0.75, 0.75], ["Sn", "4b", 0.5, 0.5, 0.5]], "relaxed_in": "r²SCAN", "starting_structure": "a calculated one from the Materials Project"}, "values": {"plasma_frequency_eV": 6.08, "rms_fermi_velocity_1e5_m_per_s": 4.84, "resistivity_times_mean_free_path_1e-16_ohm_m2": 8.62, "spin_polarisation_of_current_percent": 62}, "ground_state": {"method": "r²SCAN", "program": "dft", "energy_above_hull_meV_per_atom": 52, "magnetic_order": "ferromagnetic"}, "notes_on_the_results": {"notes": ["The mean plasma frequency is 5.48 eV for the majority spin and 2.64 eV for the minority spin, which add in squares. In these sums the two spins have 0.19 and 0.69 states per eV and atom, with root-mean-square velocities of 9.44 and 2.37 × 10⁵ m/s. With one relaxation time, the current's spin polarisation is 62%, in favour of the majority spin."]}, "run_times": {"this_property": ["r²SCAN single point with band energies, 3 runs (4 atoms, 15×15×15 k-mesh, spin-polarised): from 24 s (bands at 56 k-points) to 39 s (bands at 320 k-points) on 4 vCPUs (AMD EPYC), summing to 91 s.", "BoltzTraP2, band interpolation and Boltzmann transport, 2 runs (4 atoms, 8 bands): 16 s (120 irreducible k-points) and 20 s (56 irreducible k-points) on 4 vCPUs (AMD EPYC).", "Together these used 8.5 vCPU-minutes."]}}